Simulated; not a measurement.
{"formula": "VPN3", "space_group": "Amm2", "property": "relaxed structure and formation energy", "method": {"name": "r²SCAN", "program": "dft", "known_error": "On magnetic metals in our tests, it missed measured formation enthalpies by 0.08 eV per atom and volumes by 2% on average. Its competing phases and elements may have used any of our builds. Put on one zero, their energies agreed within 0.13 meV per atom in nine of ten, but about one magnetic run in fifty ended in another state."}, "notes": ["A learned potential took the relaxation's first steps, and DFT finished it. No distortion of lower symmetry was looked for, except any that an order of spins or orbitals brings, so the crystal may be unstable against one.", "The hull is built from a list of measured and predicted phases of these elements, in the same method. Most of those were relaxed by a learned potential and then loosely by DFT, which in a few left the potential's cell as it was.", "In our tests the cohesive energies of 22 transition metals missed by 0.4 eV per atom on average, and a compound carries its elements' errors in proportion.", "The states at the Fermi level are averaged over about 0.1 eV.", "A label such as N1 counts that element's sites, in the structure's order.", "The formation energy is relative to bcc V, black P (measured enthalpies usually start from red P or else from white P, which lies higher) and N₂ molecules.", "Our list of phases has no other structure of this formula, so none was compared.", "r²SCAN can give a metal moments that are too large, or that the real one lacks, and can choose the wrong order."], "caution": "Some of these results are doubtful; see the notes after them.", "structure": {"cell": {"a": 2.736, "b": 5.222, "c": 8.59}, "sites": [["V", "2a", 0, 0, 0], ["P", "2b", 0.5, 0, 0.3383], ["N", "2a", 0, 0, 0.2262], ["N", "4e", 0.5, 0.2411, 0.9395]], "relaxed_in": "r²SCAN", "before_relaxation": {"source": "a calculated one from the Alexandria database", "space_group": "Amm2", "cell": {"a": 2.73, "b": 5.28, "c": 8.661}, "sites": [["V", "2a", 0, 0, 0], ["P", "2b", 0.5, 0, 0.3384], ["N", "2a", 0, 0, 0.2256], ["N", "4e", 0.5, 0.2419, 0.9393]]}}, "values": {"formation_energy_eV_per_atom": -0.707, "energy_above_hull_meV_per_atom": 61, "cohesive_energy_eV_per_atom": 5.19, "band_gap_eV": 0.0, "states_at_fermi_level_per_eV_per_atom": 0.14, "unenhanced_sommerfeld_coefficient_mJ_per_K2_per_mol_of_atoms": 0.33, "density_g_per_cm3": 3.35, "volume_Å3_per_atom": 12.27, "magnetic_order": "ferromagnetic", "kind_of_order_is_decided_in_this_method": false, "net_moment_μB_per_formula_unit": 0.9, "dimensions_of_bonding": 3, "is_polar": true, "nearest_neighbours_Å": {"P–N": 1.61, "V–N": 1.93}, "neighbours": {"V": "5 N (4 at 1.93 and 1 at 1.94 Å) [VN₅ square pyramid]", "P": "4 N (2 at 1.61 and 2 at 1.67 Å)", "N1": "2 P at 1.67 Å (110° apart) and 1 V at 1.94 Å", "N2": "1 P at 1.61 Å and 2 V at 1.93 Å"}, "shortest_distances_of_other_pairs_Å": {"V–V": 2.74}, "lowest_mixture_of_other_formulas": [{"formula": "P3N5", "space_group": "C2/c", "share_of_atoms": 0.533, "formation_energy_eV_per_atom": -0.421, "structure_is_from": "the Materials Project"}, {"formula": "VN", "space_group": "P-6m2", "share_of_atoms": 0.4, "formation_energy_eV_per_atom": -1.355, "structure_is_from": "the Materials Project"}, {"formula": "N2", "space_group": "Pa-3", "share_of_atoms": 0.067, "formation_energy_eV_per_atom": -0.016, "structure_is_from": "the Materials Project"}], "energy_above_that_mixture_meV_per_atom": 61}, "notes_on_the_results": {"notes": ["Through its 5 N, V shares edges with 2 V, and corners with 6 P. Through its 4 N, P shares corners with 6 V and 2 P (P–N–P 110°).", "The magnetic order is undecided, since the lowest states are too close to rank with confidence.", "It has no gap, as the valence and conduction bands overlap, by at least 0.48 eV.", "Its bands, in r²SCAN, touch or overlap only slightly, and that functional can close a real gap."]}, "run_times": {"relaxation_and_ground_state": ["The learned potential PET-OMat, first guess at the structure, which DFT may not use (5 atoms): 7 s on 4 vCPUs (AMD EPYC).", "r²SCAN single point, 9 runs: from 6 s (5 atoms, 144 k-points, spin-polarised) to 28 s (5 atoms, 1,440 k-points, spin-polarised) on 4 vCPUs (AMD EPYC), summing to 2.4 min.", "r²SCAN single point, 5 runs (spin-polarised): from 9 s (10 atoms, 384 k-points, light settings) to 15 s (10 atoms, 720 k-points) on 16 vCPUs (AMD EPYC), summing to 58 s.", "r²SCAN relaxation, 4 runs (spin-polarised): from 9 s (5 atoms, 600 k-points, 6 steps) to 44 s (20 atoms, 180 k-points, 7 steps) on 16 vCPUs (AMD EPYC), summing to 83 s.", "r²SCAN single point with band energies, 2 runs (5 atoms, 1,440 k-points, spin-polarised): 14 s (bands at 542 k-points) and 21 s (bands at 1,800 k-points) on 16 vCPUs (AMD EPYC).", "r²SCAN single point with band energies, 2 runs (5 atoms, 1,440 k-points, spin-polarised): 22 s (bands at 35 k-points) and 24 s (bands at 15 k-points) on 4 vCPUs (AMD EPYC).", "Together these used 60 vCPU-minutes."]}}